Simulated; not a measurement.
{"formula": "Ba8Sb5S", "space_group": "I-4", "property": "electric field gradients and quadrupole couplings", "method": {"name": "r²SCAN+rVV10", "program": "dft", "known_error": "In our tests on 74 crystals, 83 quadrupole couplings of various elements lay typically 10% from the measured ones, and within 25% four times in five, though small ones can be far off."}, "notes": ["The gradients are for atoms at rest. Vzz is the tensor's principal value of largest size. A coupling is the size of eQVzz/h, for the isotope's tabulated quadrupole moment Q (Stone, IAEA, INDC(NDS)-0833, 2021). A site's number counts its element's sites in the structure's order.", "Spin–orbit coupling is left out, which can move the gradients at and beside Sb. In our tests it moved some heavy elements' by next to nothing, and Bi's in Bi₂Se₃ by over half."], "caution": "Some of these results are doubtful; see the notes after them.", "structure": {"cell": {"a": 10.301, "c": 10.369}, "sites": [["Ba", "8g", 0.0688, 0.1899, 0.2994], ["Ba", "8g", 0.0733, 0.324, 0.9466], ["Sb", "2a", 0, 0, 0], ["Sb", "8g", 0.1249, 0.2496, 0.6242], ["S", "2c", 0, 0.5, 0.25]], "relaxed_in": "r²SCAN+rVV10", "starting_structure": "a guess, made by putting other elements into a known structure and scaling its cell"}, "values": {"sites": {"Ba1": {"Vzz_1e21_V_per_m2": 5.35, "asymmetry": 0.98, "isotope": "137Ba", "quadrupole_coupling_size_MHz": 30.5, "highest_NQR_line_MHz": 17.6}, "Ba2": {"Vzz_1e21_V_per_m2": -6.78, "asymmetry": 0.85, "isotope": "137Ba", "quadrupole_coupling_size_MHz": 38.7, "highest_NQR_line_MHz": 21.5}, "Sb1": {"Vzz_1e21_V_per_m2": 4.59, "asymmetry": 0.0, "Vzz_axis": "along c", "isotope": "121Sb", "quadrupole_coupling_size_MHz": 60.3, "highest_NQR_line_MHz": 18.1}, "Sb2": {"Vzz_1e21_V_per_m2": 4.95, "asymmetry": 0.74, "Vzz_axis": "at right angles to c", "isotope": "121Sb", "quadrupole_coupling_size_MHz": 65.0, "highest_NQR_line_MHz": 18.0}, "S": {"Vzz_1e21_V_per_m2": 1.9, "asymmetry": 0.0, "isotope": "33S", "quadrupole_coupling_size_MHz": 3.19, "highest_NQR_line_MHz": 1.6}}}, "ground_state": {"method": "r²SCAN+rVV10", "program": "dft", "energy_above_hull_meV_per_atom": 33, "magnetic_order": "none"}, "notes_on_the_results": {"notes": ["At Sb1, a coarser mesh of k-points changes the gradient by 13%.", "By Löwdin's projections, Sb1's p orbital along the axis of Vzz holds 1.29 electrons, and the two across it 1.30 each on average; Sb2's p orbital along the axis of Vzz holds 1.29 electrons, and the two across it 1.31 each on average. These counts move charge from anions to cations, so they compare only between sites with like neighbours, and to about 0.03 electron. In our tests an imbalance of under 0.2 electron followed the gradient poorly.", "At Ba1, Ba2 and S, a coarser mesh of k-points may change the gradient by up to a quarter, or by 0.04 × 10²¹ V/m² where it is small.", "Where the asymmetry is near 1, Vzz's sign and axis say little.", "The remaining notes are on the crystal's structure and ground state.", "The ground state's Fermi level lies about 0.3 eV below a gap of about 1.2 eV, with 1 hole between them for every 14 atoms.", "Spin–orbit coupling takes the ground state's density of states at the Fermi level from 0.67 to 0.44 per eV per atom. So large a change may come from a sharp peak, and is then unreliable."]}, "run_times": {"this_property": ["r²SCAN+rVV10 single point with electric field gradients, 2 runs (14 atoms): 26 s (192 k-points) and 29 s (7×7×7 k-mesh) on 16 vCPUs (AMD EPYC).", "r²SCAN+rVV10 single point (14 atoms, 192 k-points): 37 s on 16 vCPUs (AMD EPYC).", "Together these used 25 vCPU-minutes."]}}